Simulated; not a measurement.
{"formula": "Mo3Si", "space_group": "Pm-3n", "property": "the elastic constants, and the bulk, shear and Young's moduli", "method": {"name": "small strains, starting from the crystal as relaxed in AM05", "program": "VASP 6.6.1", "run_in": "AM05", "as_run": ["VASP strained the relaxed crystal, in AM05."], "in_general": "The cell is strained slightly along each independent direction, its atoms are relaxed, and the elastic constants are read from the stresses, in the ground state's own method and magnetic order. The moduli are Hill's means for a dense polycrystal at 0 K. They say how a perfect crystal gives at first, and nothing of when it yields or breaks. Our DFT code, VASP or ABINIT gives the forces and stresses, and our own scripts fit the constants to them. Outside our DFT code they also relax the atoms, and they correct VASP's stress for its cutoff."}, "notes": ["VASP strained the relaxed crystal, in AM05."], "structure": {"cell": {"a": 4.853}, "sites": [["Mo", "6c", 0.25, 0, 0.5], ["Si", "2a", 0, 0, 0]], "relaxed_in": "AM05", "starting_structure": "a measured one from the Crystallography Open Database"}, "values": {"bulk_modulus_in_GPa": 272, "shear_modulus_in_GPa": 144, "Young's_modulus_in_GPa": 367}, "notes_on_the_results": {"notes": ["Elastic constants in GPa (atoms relaxed under strains of about 2%): C₁₁ = 513, C₁₂ = 151, C₄₄ = 124.", "A polycrystal, by Hill's mean: bulk modulus 272 GPa, shear modulus 144 GPa, Young's modulus 367 GPa, Poisson's ratio 0.27."]}, "run_times": {"this_calculation": ["The learned potential PET-OMat, finite-difference Hessian to precondition DFT's relaxation, 2 runs (8 atoms): 9 s each on 4 vCPUs (AMD EPYC).", "VASP, AM05 relaxation in a fixed cell for the elastic constants, 2 runs (8 atoms, 14×14×14 k-mesh, 3 steps): 10 to 29 min each on 16 vCPUs (AMD EPYC).", "Together these used 11 vCPU-hours."]}}